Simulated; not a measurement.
{"formula": "HgTiO3", "space_group": "R-3c", "property": "lattice thermal conductivity", "of": {"temperature_K": 300}, "method": {"name": "harmonic phonons by finite displacements in r²SCAN", "program": "Our DFT code for the forces and phonopy 4.13 for the interpolation, with our own scripts for the force constants and sums", "known_error": "In our tests of r²SCAN, 11 of 136 crystals with a measured structure had an imaginary mode, and in 7 crystals whose lowest mode was at 20i to 73i cm⁻¹, VASP's lay within 9 cm⁻¹ of it."}, "notes": ["The values leave out spin–orbit coupling.", "The remaining notes are on the crystal's structure and ground state.", "The measured crystal that matches it was made under high pressure, and may be only metastable at normal pressure.", "A real form can lie above another if it is made at high pressure or temperature. DFT can also misrank two forms, as r²SCAN puts rutile above anatase, and hcp Co above bcc.", "The gap in r²SCAN is typically 20 to 30% too narrow, by our tests."], "caution": "Some of these results are doubtful; see the notes after them.", "values": {"conductivity_W_per_m_K": null}, "structure": {"cell": {"a": 5.385, "c": 13.64}, "sites": [["Hg", "6a", 0, 0, 0.25], ["Ti", "6b", 0, 0, 0], ["O", "18e", 0.4166, 0, 0.25]], "relaxed_in": "r²SCAN", "starting_structure": "a measured one from the Crystallography Open Database"}, "ground_state": {"method": "r²SCAN", "program": "our DFT code", "energy_above_hull_meV_per_atom": 73, "magnetic_order": "none"}, "notes_on_the_results": {"notes": ["No conductivity was calculated, since the Boltzmann equation needs every phonon to be real.", "There are imaginary modes at 2 of the 4 wavevectors that were calculated. The lowest calculated mode is 160i cm⁻¹ at Γ. It has 57% of its kinetic energy on O and 43% on Ti, and moves the atoms mostly along c. O moves furthest. So the crystal would distort at 0 K, unless zero-point motion prevents it. Heat can make such a structure stable, which harmonic phonons can't show.", "The remaining notes are on the crystal's structure and ground state.", "Another structure of this formula, one built by analogy with a form of CdTiO₃, in space group R-3, lies 19 meV per atom below the crystal."]}, "run_times": {"this_property": ["Our DFT code, r²SCAN single point, 9 runs (10 atoms, 6×6×6 k-mesh): 8 to 27 s each on 4 vCPUs (AMD EPYC), summing to 3.1 min.", "Our DFT code, r²SCAN single point, 21 runs (20 atoms, 108 k-points): 11 to 19 s each on 16 vCPUs, summing to 5.5 min.", "Our DFT code, r²SCAN DFPT permittivity and Born charges with their ground state (10 atoms, 5×5×5 k-mesh, further k-points of its own for the field's response): 13 s on 16 vCPUs (AMD EPYC).", "phonopy, phonon spectrum and thermal properties from given force constants (10 atoms): 4 s on 4 vCPUs (AMD EPYC).", "phonopy, phonon density of states from given force constants (10 atoms): 2 s on 4 vCPUs (AMD EPYC).", "Together these used 1.7 vCPU-hours."]}}